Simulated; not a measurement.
{"material": "amorphous Al₁O₁.₂₉N₀.₁₄ on monolayer MoS₂", "family": "amorphous insulators on monolayer channels", "design": {"channel": "MoS2", "host": "Al", "guest": null, "share": 0.1, "nitrogen": 0.1}, "what": "one periodic stack of amorphous Al₁O₁.₂₉N₀.₁₄ and monolayer MoS₂, with two interfaces", "formula": "Al57Mo12H8N9O76S24", "method": "A stack is periodic, with one perfect trigonal prismatic sheet of 12 formula units between the two faces of a film of the insulator. The film was melted and quenched alone by the learned potential PET-MAD, with every mass set to 25 u, and four hydrogens on each face, which extra anions balance (two H₂O in an oxide). Restraints kept it within 21 Å, the anions apart, and each hydrogen on an anion near its face. That potential, with D3's dispersion, laid the sheet on the film and set the stack's height. Then r²SCAN+rVV10 relaxed its atoms for up to about eight steps at Γ, and r²SCAN at one other k-point lined up the sheet and the film's middle by the potentials at their atoms. The insulator's edges are medians over 6 cells of the glass alone, which PET-MAD quenched and r²SCAN relaxed. They are from PBE0 with 1/ε∞ of exact exchange, in one snapshot of PET-MAD's zero-point and 300 K vibrations. The sheet is cut from the 2H crystal, as r²SCAN+rVV10 relaxes that. Its edges are the free sheet's in HSE06, each moved as spin–orbit coupling moves r²SCAN's. The code is our DFT code, but for the crystal, the spin–orbit shifts and the glass's ε∞, which are VASP's.", "check_against_measurements": {"summary": "This method failed its check, against 20 barriers for holes by photoemission on MoS₂ and WS₂ of one or more layers. A change of insulator was 1.31 eV off (root mean square), where 0.5 was allowed and predicting no change gives 1.28. The values were 1.0 eV off, and the worst, one each of TiO₂ and ZnO, 2.5 eV. Three changes of channel on silica were 0.95 eV off, against 0.57. Six conduction edges by internal photoemission were from 0.4 eV too low to 1.4 eV too high. These figures are from before hydrogen was tethered to the anions in the melt. The channel's gap, which the barrier for electrons subtracts, is unchecked, as are the density, the permittivity and the bonds.", "properties": {}}, "caveats": ["The barriers rest on the dipoles of the film's faces, which the potential and the assumed amount of hydrogen set, and the standard errors leave that out. The potential feels no long-range field, and nothing keeps a film unpolarised. So a stack's barriers are for the film's middle, between faces whose own can differ by 2 eV. An insulator that is grown on a sheet may meet it quite differently, and its screening of the sheet's gap isn't included.", "A stack has a gap if r²SCAN gives it over 0.3 eV at its one k-point. The others are averaged in, and the mean is unsound if they are the majority.", "By our own rule, a cell is partly crystallised if its cations' strongest Bragg peak is over half a perfect crystal's. Glassy ones have 0.15 to 0.4 of it, and some lie between.", "The hybrid's gaps of these glasses can miss those of real films by about 2 eV either way. Silica's is 9.9 eV against a measured 8.9 (Afanas'ev and Stesmans, 2000).", "The quick quench leaves defects in some films, such as molecules of water, or silicon with under four anions."], "against_photoemission": "This very pair wasn't compared. In the check's Al₂O₃ on monolayer MoS₂, the insulator's conduction edge over the channel's valence edge is 0.31 eV above one group's measured value, and the barrier for holes is 0.61 eV below one group's measured value. In the check's Al₂O₃ on multilayer MoS₂, the barrier for holes is within 0.1 eV of the median of 2 series of measurements (whose values span 0.0 eV). Nitrogen moves the valence edge, and this design may miss by another amount.", "this_stack": {"electron_barrier_ev": 1.884, "hole_barrier_ev": 2.503, "r2scan_gap_at_one_k_point_ev": 1.475}, "mean_of_all_stacks": {"electron_barrier_ev": 2.194, "hole_barrier_ev": 2.197, "percent_with_a_gap": 100.0}, "partly_crystallised": false, "strongest_bragg_peak_of_the_cations": 0.231, "closest_pair_across_without_hydrogen": {"atoms": "S–O", "angstrom": 3.15}, "hydrogens_on_no_anion": 0, "oxygens_with_two_or_more_hydrogens": 1, "quench_ps": 13.8, "structure_from_learned_potential": {"lattice_angstrom": [[11.0, 0.0, 0.0], [-5.5, 9.526, 0.0], [0.0, 0.0, 27.028]], "sites_fractional": [["Mo", 0.1769, 0.6737, 0.0579], ["S", 0.843, 0.3405, 0.0002], ["S", 0.8424, 0.3401, 0.1152], ["Mo", 0.3426, 0.0067, 0.0577], ["S", 0.0106, 0.6746, 0.0012], ["S", 0.0092, 0.6738, 0.1153], ["Mo", 0.1758, 0.1739, 0.0572], ["S", 0.8428, 0.8407, 0.0001], ["S", 0.8416, 0.8405, 0.1152], ["Mo", 0.3426, 0.5078, 0.057], ["S", 0.0086, 0.1738, 1.0], ["S", 0.0096, 0.1742, 0.1152], ["Mo", 0.5095, 0.8405, 0.0575], ["S", 0.1753, 0.5072, 0.0001], ["S", 0.1764, 0.507, 0.1151], ["Mo", 0.5096, 0.3404, 0.0571], ["S", 0.1759, 0.0067, 0.0002], ["S", 0.1765, 0.0083, 0.1152], ["Mo", 0.6757, 0.6737, 0.0573], ["S", 0.3432, 0.3411, 0.9999], ["S", 0.3433, 0.3419, 0.1138], ["Mo", 0.8424, 0.0071, 0.0575], ["S", 0.5097, 0.6744, 0.9997], ["S", 0.5091, 0.673, 0.1147], ["Mo", 0.6757, 0.1735, 0.0574], ["S", 0.3426, 0.8403, 0.0002], ["S", 0.3427, 0.841, 0.1152], ["Mo", 0.842, 0.5064, 0.0577], ["S", 0.5089, 0.1728, 0.9999], ["S", 0.509, 0.1741, 0.1149], ["Mo", 0.0091, 0.8412, 0.058], ["S", 0.6764, 0.5073, 0.9998], ["S", 0.675, 0.507, 0.1149], ["Mo", 0.0094, 0.3404, 0.0577], ["S", 0.6761, 0.0072, 0.9999], ["S", 0.6767, 0.0082, 0.1147], ["Al", 0.375, 0.2648, 0.5727], ["Al", 0.9387, 0.5727, 0.7604], ["Al", 0.9207, 0.1991, 0.339], ["O", 0.2679, 0.9953, 0.4438], ["N", 0.8828, 0.5298, 0.3847], ["O", 0.7822, 0.8792, 0.4944], ["O", 0.565, 0.9083, 0.5161], ["O", 0.6826, 0.9894, 0.8498], ["O", 0.2576, 0.3771, 0.3148], ["O", 0.9214, 0.8149, 0.4101], ["Al", 0.7599, 0.7829, 0.4387], ["Al", 0.1415, 0.8127, 0.7148], ["N", 0.1998, 0.0843, 0.3112], ["O", 0.8377, 0.4048, 0.728], ["O", 0.0147, 0.7037, 0.4736], ["O", 0.9581, 0.475, 0.6506], ["Al", 0.3388, 0.1899, 0.354], ["O", 0.2105, 0.4324, 0.8241], ["N", 0.046, 0.3169, 0.3865], ["N", 0.765, 0.303, 0.8735], ["Al", 0.9133, 0.2961, 0.6809], ["O", 0.2461, 0.5112, 0.653], ["O", 0.7504, 0.4964, 0.6171], ["Al", 0.8617, 0.8166, 0.5979], ["Al", 0.101, 0.8467, 0.431], ["O", 0.5507, 0.1243, 0.4679], ["O", 0.0631, 0.3777, 0.7304], ["O", 0.9207, 0.9976, 0.5779], ["O", 0.0315, 0.4766, 0.4624], ["N", 0.1356, 0.8047, 0.3691], ["Al", 0.9783, 0.0488, 0.6439], ["O", 0.4614, 0.1328, 0.3692], ["Al", 0.0489, 0.3844, 0.7991], ["O", 0.8398, 0.1758, 0.5097], ["O", 0.1933, 0.2154, 0.8865], ["O", 0.3552, 0.5974, 0.7448], ["Al", 0.7485, 0.163, 0.8351], ["Al", 0.1942, 0.5471, 0.7125], ["O", 0.4625, 0.3244, 0.4561], ["Al", 0.1535, 0.8666, 0.6039], ["Al", 0.0141, 0.4728, 0.396], ["O", 0.659, 0.6787, 0.7278], ["Al", 0.3737, 0.512, 0.7987], ["O", 0.2837, 0.2763, 0.6872], ["O", 0.5086, 0.6372, 0.4884], ["N", 0.9726, 0.7442, 0.5952], ["N", 0.7583, 0.5172, 0.7961], ["O", 0.1277, 0.654, 0.7354], ["Al", 0.6475, 0.0914, 0.5126], ["O", 0.9125, 0.0453, 0.3761], ["O", 0.7189, 0.8777, 0.3127], ["Al", 0.5051, 0.502, 0.4514], ["Al", 0.5244, 0.729, 0.7264], ["O", 0.184, 0.5774, 0.3635], ["Al", 0.0581, 0.1678, 0.4137], ["O", 0.2162, 0.7957, 0.555], ["O", 0.9794, 0.1298, 0.2882], ["O", 0.2294, 0.8239, 0.6567], ["Al", 0.4313, 0.8954, 0.2666], ["O", 0.6052, 0.3653, 0.7057], ["Al", 0.8369, 0.5541, 0.4476], ["Al", 0.4176, 0.6955, 0.4445], ["O", 0.5794, 0.8901, 0.7558], ["Al", 0.9134, 0.0512, 0.5159], ["Al", 0.5662, 0.1442, 0.6182], ["Al", 0.1191, 0.6446, 0.507], ["O", 0.9923, 0.5055, 0.5494], ["Al", 0.4119, 0.8819, 0.6545], ["O", 0.2636, 0.8428, 0.2885], ["O", 0.4571, 0.7976, 0.3187], ["O", 0.4598, 0.959, 0.5959], ["O", 0.827, 0.911, 0.7754], ["O", 0.2649, 0.3271, 0.5868], ["N", 0.2976, 0.3067, 0.2313], ["Al", 0.2846, 0.1601, 0.4648], ["O", 0.5591, 0.6756, 0.8144], ["Al", 0.4632, 0.3512, 0.6732], ["Al", 0.272, 0.7593, 0.3523], ["O", 0.7952, 0.2411, 0.3237], ["O", 0.4755, 0.3531, 0.3256], ["Al", 0.6327, 0.0607, 0.731], ["Al", 0.1934, 0.3323, 0.642], ["O", 0.027, 0.0689, 0.7148], ["Al", 0.9375, 0.5668, 0.6007], ["O", 0.7589, 0.3988, 0.4862], ["Al", 0.6274, 0.5298, 0.59], ["Al", 0.6285, 0.5702, 0.7842], ["Al", 0.8993, 0.3681, 0.5053], ["O", 0.2306, 0.9843, 0.7336], ["O", 0.4712, 0.7602, 0.6679], ["O", 0.299, 0.6977, 0.4915], ["N", 0.5204, 0.8424, 0.2253], ["O", 0.9514, 0.8203, 0.309], ["O", 0.8447, 0.8709, 0.6599], ["Al", 0.942, 0.7048, 0.3601], ["Al", 0.4134, 0.4304, 0.2765], ["O", 0.0099, 0.2268, 0.6434], ["Al", 0.2324, 0.4447, 0.3694], ["Al", 0.8415, 0.4834, 0.8537], ["O", 0.6924, 0.7061, 0.5731], ["Al", 0.6044, 0.8795, 0.3621], ["O", 0.4612, 0.4252, 0.7803], ["O", 0.5147, 0.0396, 0.6843], ["O", 0.5436, 0.0824, 0.2789], ["O", 0.6123, 0.7829, 0.411], ["Al", 0.1511, 0.9058, 0.3123], ["Al", 0.8426, 0.8132, 0.7223], ["O", 0.92, 0.2039, 0.8063], ["Al", 0.3883, 0.8185, 0.5462], ["O", 0.4568, 0.2307, 0.6256], ["O", 0.812, 0.125, 0.7146], ["Al", 0.4462, 0.0131, 0.4191], ["O", 0.9835, 0.4988, 0.8131], ["O", 0.8765, 0.623, 0.891], ["O", 0.9542, 0.7368, 0.7289], ["O", 0.6963, 0.5963, 0.446], ["Al", 0.1935, 0.0904, 0.6992], ["O", 0.386, 0.8245, 0.4077], ["O", 0.7358, 0.2417, 0.6472], ["Al", 0.7643, 0.4052, 0.6683], ["O", 0.5378, 0.4036, 0.5454], ["Al", 0.6076, 0.7702, 0.5313], ["Al", 0.6208, 0.1536, 0.3397], ["Al", 0.9159, 0.0922, 0.7571], ["O", 0.4483, 0.7056, 0.5735], ["O", 0.5469, 0.5982, 0.2747], ["O", 0.2357, 0.2037, 0.4048], ["Al", 0.9073, 0.9559, 0.3192], ["O", 0.0616, 0.1171, 0.476], ["O", 0.3337, 0.1476, 0.5255], ["O", 0.1372, 0.0194, 0.6366], ["Al", 0.6759, 0.3453, 0.7636], ["O", 0.646, 0.1756, 0.7798], ["Al", 0.6637, 0.8635, 0.8101], ["O", 0.6155, 0.0335, 0.3831], ["O", 0.5053, 0.5118, 0.6386], ["Al", 0.5668, 0.2832, 0.5032], ["O", 0.374, 0.5241, 0.4132], ["Al", 0.4171, 0.612, 0.6274], ["Al", 0.1665, 0.2084, 0.2776], ["O", 0.6237, 0.2021, 0.5544], ["Al", 0.5743, 0.7625, 0.2717], ["H", 0.6208, 0.1157, 0.2557], ["H", 0.3223, 0.2661, 0.2021], ["H", 0.5391, 0.853, 0.1887], ["H", 0.5707, 0.4046, 0.3375], ["H", 0.1973, 0.2911, 0.8667], ["H", 0.2614, 0.2624, 0.9122], ["H", 0.9294, 0.6412, 0.9209], ["H", 0.7043, 0.2724, 0.9042]]}, "structure_after_r2scan": {"lattice_angstrom": [[11.0, 0.0, 0.0], [-5.5, 9.526, 0.0], [0.0, 0.0, 27.028]], "sites_fractional": [["Mo", 0.2221, 0.7595, 0.0499], ["S", 0.8886, 0.4268, 0.992], ["S", 0.888, 0.4257, 0.1075], ["Mo", 0.3881, 0.0926, 0.0497], ["S", 0.0556, 0.7599, 0.9927], ["S", 0.0549, 0.7597, 0.1076], ["Mo", 0.2215, 0.2597, 0.0496], ["S", 0.8885, 0.9261, 0.9916], ["S", 0.8879, 0.9262, 0.1073], ["Mo", 0.388, 0.5926, 0.0493], ["S", 0.055, 0.2598, 0.9916], ["S", 0.0547, 0.2593, 0.1074], ["Mo", 0.5552, 0.9265, 0.0493], ["S", 0.2212, 0.593, 0.9918], ["S", 0.2219, 0.5926, 0.1075], ["Mo", 0.5548, 0.4266, 0.0497], ["S", 0.2216, 0.0929, 0.9919], ["S", 0.2217, 0.0932, 0.1074], ["Mo", 0.7219, 0.7593, 0.0494], ["S", 0.3882, 0.4262, 0.9916], ["S", 0.3882, 0.4266, 0.1073], ["Mo", 0.8882, 0.0929, 0.0494], ["S", 0.555, 0.7595, 0.9914], ["S", 0.5551, 0.7591, 0.1066], ["Mo", 0.7219, 0.2596, 0.0495], ["S", 0.3881, 0.9261, 0.9918], ["S", 0.3889, 0.9265, 0.1075], ["Mo", 0.8877, 0.5925, 0.0499], ["S", 0.5547, 0.2596, 0.992], ["S", 0.5551, 0.2597, 0.1073], ["Mo", 0.0549, 0.9267, 0.0498], ["S", 0.7212, 0.5923, 0.9919], ["S", 0.7211, 0.5929, 0.1076], ["Mo", 0.0549, 0.4262, 0.0497], ["S", 0.7217, 0.093, 0.9915], ["S", 0.7217, 0.0929, 0.1072], ["Al", 0.3648, 0.2404, 0.576], ["Al", 0.9288, 0.5622, 0.7645], ["Al", 0.9101, 0.1781, 0.3409], ["O", 0.2583, 0.974, 0.4464], ["N", 0.873, 0.5097, 0.3872], ["O", 0.7712, 0.8572, 0.4971], ["O", 0.5551, 0.8862, 0.5202], ["O", 0.6692, 0.9776, 0.8552], ["O", 0.2448, 0.3549, 0.3162], ["O", 0.9108, 0.7934, 0.4131], ["Al", 0.749, 0.762, 0.4411], ["Al", 0.1355, 0.7969, 0.7194], ["N", 0.1918, 0.0655, 0.3118], ["O", 0.831, 0.3928, 0.7327], ["O", 0.0052, 0.6833, 0.4766], ["O", 0.9501, 0.4499, 0.654], ["Al", 0.3293, 0.1713, 0.3548], ["O", 0.1949, 0.4008, 0.8277], ["N", 0.0356, 0.2957, 0.3886], ["N", 0.7506, 0.295, 0.8779], ["Al", 0.9078, 0.273, 0.6876], ["O", 0.2403, 0.4898, 0.6579], ["O", 0.7416, 0.4708, 0.6203], ["Al", 0.8507, 0.7938, 0.6016], ["Al", 0.0905, 0.8259, 0.4336], ["O", 0.5412, 0.1028, 0.471], ["O", 0.0561, 0.3618, 0.7361], ["O", 0.911, 0.9757, 0.5807], ["O", 0.0207, 0.4561, 0.4647], ["N", 0.1246, 0.7851, 0.3714], ["Al", 0.9663, 0.025, 0.6474], ["O", 0.4516, 0.1147, 0.372], ["Al", 0.0365, 0.3751, 0.804], ["O", 0.8302, 0.1548, 0.5127], ["O", 0.0981, 0.1355, 0.8169], ["O", 0.3459, 0.5831, 0.7503], ["Al", 0.7344, 0.1519, 0.8406], ["Al", 0.1862, 0.5295, 0.7165], ["O", 0.4529, 0.3045, 0.4594], ["Al", 0.1441, 0.8452, 0.608], ["Al", 0.0033, 0.4515, 0.398], ["O", 0.6569, 0.6719, 0.7334], ["Al", 0.3617, 0.494, 0.8035], ["O", 0.273, 0.2531, 0.6917], ["O", 0.4974, 0.6155, 0.4908], ["N", 0.963, 0.7217, 0.6008], ["N", 0.7483, 0.5035, 0.8001], ["O", 0.1177, 0.6357, 0.7383], ["Al", 0.6374, 0.0693, 0.5159], ["O", 0.9021, 0.0243, 0.3778], ["O", 0.7049, 0.8549, 0.3147], ["Al", 0.4943, 0.4814, 0.4532], ["Al", 0.5176, 0.7145, 0.732], ["O", 0.1733, 0.5567, 0.3652], ["Al", 0.0482, 0.1462, 0.4156], ["O", 0.2066, 0.7733, 0.5592], ["O", 0.9656, 0.1063, 0.2899], ["O", 0.2236, 0.8078, 0.6611], ["Al", 0.4182, 0.8754, 0.2684], ["O", 0.5965, 0.3449, 0.709], ["Al", 0.8263, 0.5331, 0.4499], ["Al", 0.4061, 0.6743, 0.447], ["O", 0.5735, 0.8756, 0.7607], ["Al", 0.9036, 0.029, 0.5185], ["Al", 0.5597, 0.1228, 0.6225], ["Al", 0.1095, 0.6239, 0.5099], ["O", 0.983, 0.4847, 0.5523], ["Al", 0.4057, 0.8632, 0.6594], ["O", 0.2513, 0.8223, 0.2908], ["O", 0.4447, 0.7772, 0.3208], ["O", 0.4523, 0.9373, 0.6004], ["O", 0.8221, 0.8983, 0.7853], ["O", 0.2554, 0.303, 0.5907], ["N", 0.2775, 0.287, 0.2307], ["Al", 0.2755, 0.1392, 0.467], ["O", 0.5475, 0.6613, 0.8196], ["Al", 0.4531, 0.3272, 0.6768], ["Al", 0.2608, 0.7391, 0.3542], ["O", 0.7849, 0.2218, 0.3267], ["O", 0.4635, 0.3315, 0.324], ["Al", 0.635, 0.0475, 0.7357], ["Al", 0.1859, 0.3109, 0.6459], ["O", 0.0086, 0.0292, 0.7198], ["Al", 0.9299, 0.5441, 0.6046], ["O", 0.7491, 0.3782, 0.489], ["Al", 0.6191, 0.5064, 0.5938], ["Al", 0.6208, 0.5594, 0.7886], ["Al", 0.89, 0.3477, 0.5079], ["O", 0.2267, 0.9687, 0.7386], ["O", 0.4633, 0.7402, 0.6726], ["O", 0.2894, 0.6771, 0.4947], ["N", 0.5073, 0.8236, 0.227], ["O", 0.9404, 0.8002, 0.3115], ["O", 0.8295, 0.8495, 0.6625], ["Al", 0.9314, 0.6839, 0.3624], ["Al", 0.3966, 0.4085, 0.2758], ["O", 0.0032, 0.2039, 0.6494], ["Al", 0.2213, 0.4237, 0.3709], ["Al", 0.8337, 0.4759, 0.8573], ["O", 0.6832, 0.6816, 0.5752], ["Al", 0.5916, 0.8576, 0.3643], ["O", 0.4535, 0.4122, 0.7848], ["O", 0.5122, 0.0194, 0.6889], ["O", 0.5319, 0.0619, 0.2817], ["O", 0.6014, 0.7621, 0.4132], ["Al", 0.1397, 0.8862, 0.3144], ["Al", 0.8447, 0.8158, 0.7282], ["O", 0.9052, 0.1996, 0.8137], ["Al", 0.3785, 0.7961, 0.5503], ["O", 0.447, 0.2068, 0.6293], ["O", 0.8171, 0.1094, 0.7245], ["Al", 0.4365, 0.993, 0.4216], ["O", 0.9786, 0.4941, 0.818], ["O", 0.8824, 0.6243, 0.8919], ["O", 0.9501, 0.7286, 0.7346], ["O", 0.6854, 0.5755, 0.4481], ["Al", 0.1817, 0.0672, 0.7032], ["O", 0.3751, 0.8037, 0.4101], ["O", 0.7287, 0.2174, 0.6533], ["Al", 0.758, 0.3836, 0.6724], ["O", 0.5287, 0.3795, 0.5496], ["Al", 0.5965, 0.7462, 0.5344], ["Al", 0.6102, 0.134, 0.3421], ["Al", 0.9332, 0.0835, 0.7719], ["O", 0.4386, 0.6823, 0.5774], ["O", 0.53, 0.5765, 0.2737], ["O", 0.2268, 0.1827, 0.4067], ["Al", 0.8929, 0.9335, 0.3208], ["O", 0.0509, 0.0946, 0.4781], ["O", 0.3241, 0.1258, 0.528], ["O", 0.1262, 0.9976, 0.6406], ["Al", 0.6676, 0.3314, 0.7676], ["O", 0.6367, 0.1614, 0.7835], ["Al", 0.655, 0.8513, 0.8161], ["O", 0.6038, 0.0124, 0.3851], ["O", 0.4974, 0.4896, 0.6426], ["Al", 0.5574, 0.2619, 0.5063], ["O", 0.3626, 0.5031, 0.4152], ["Al", 0.4112, 0.5924, 0.6322], ["Al", 0.1526, 0.1859, 0.2784], ["O", 0.6147, 0.1796, 0.5581], ["Al", 0.5598, 0.7419, 0.2732], ["H", 0.6082, 0.097, 0.258], ["H", 0.2972, 0.2533, 0.1987], ["H", 0.5195, 0.8265, 0.1901], ["H", 0.5589, 0.388, 0.3351], ["H", 0.1453, 0.2385, 0.8289], ["H", 0.1573, 0.0939, 0.8225], ["H", 0.957, 0.6605, 0.9156], ["H", 0.6851, 0.2673, 0.9075]]}, "definitions": "The barrier for holes is the channel's valence edge less the insulator's, and that for electrons is the insulator's conduction edge less the channel's. By our own rule, the glass's valence edge passes over one filled level for every 20 anions, which in oxides usually puts it 0.2 to 0.7 eV under the highest, and with nitrogen can put it further. Its conduction edge passes over up to as many empty levels that are spread over fewer than ten atoms.", "run_times": ["r²SCAN and HSE06 on the channel in our DFT code, 2 runs (3 to 12 atoms): 8 to 30 s each on 16 vCPUs (AMD EPYC, Intel Xeon).", "melt, quench and vibrations of the glass with PET-MAD, 6 runs (124 atoms): 1,336 to 3,092 s each on 4 vCPUs (AMD EPYC, Intel Xeon).", "r²SCAN relaxation of the glass in our DFT code, 6 runs (124 atoms): 96 to 401 s each on 16 vCPUs (AMD EPYC, Intel Xeon).", "levels of the glass in our DFT code, once with HSE06 and twice with dielectric-dependent PBE0, 6 runs (124 atoms): 102 to 258 s each on 16 vCPUs (AMD EPYC, Intel Xeon).", "melt and quench of the film with PET-MAD, 16 runs (150 atoms): 2,369 to 3,642 s each on 4 vCPUs (AMD EPYC).", "relaxation of the sheet on the film with PET-MAD and D3, 16 runs (186 atoms): 298 to 950 s each on 4 vCPUs (AMD EPYC, Intel Xeon).", "r²SCAN+rVV10 relaxation of the stack in our DFT code, 16 runs (186 atoms): 62 to 289 s each on 16 vCPUs (AMD EPYC, Intel Xeon)."]}